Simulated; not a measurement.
{"material": "amorphous Hf₄₈Al₄₀Zr₁₂ oxide", "family": "amorphous high-κ oxides", "design": {"base": "Hf", "second": "Al", "second_percent": 40, "third": "Zr", "third_percent": 12, "fourth": null, "fourth_percent": 0, "nitrogen": 0}, "nominal_atomic_percent": {"Al": 14.29, "Hf": 17.14, "O": 64.29, "Zr": 4.29}, "method": "One cell of this glass, which learned potentials quenched from the melt and DFT then relaxed. One cell's values scatter about the glass's. Springs kept the hot anions from pairing. So fast a quench leaves more disorder than a real glass has, and the composition may really crystallise or unmix. VASP then calculated the cells in r²SCAN+rVV10 at one k-point, without spin. A cell counts as relaxed if no force is over 0.15 eV/Å. A learned potential proposes how the ions follow a strain or a field, and directions in which it slides are pinned. That can leave one cell's modulus a fifth too high. The moduli are Voigt's averages, an upper bound. Neighbours are counted within 1.32 times the cation's usual distance to its three nearest anions, and their means are over the cations. The mean bond length averages each kind of bond's median. The formation energy is from the elements' crystals and molecules, whose runs had their own cutoff and k-meshes, with no correction. The electrons' responses are plain r²SCAN's. The spectrum is of independent electrons on a finer mesh, with the empty bands raised by HSE06's shift. Tauc's line is fitted where α is 30,000 to 200,000 per cm, and no gap is given where it ends well below the cells' lowest transitions. The index is at 633 nm, from ε∞ in a finite field, with that spectrum's dispersion.", "check_against_measurements": {"summary": "Against measurements on dense films and bulk glasses of oxides and oxynitrides, this method's mean error, and its root-mean-square error in a change, were: density 1% low and 5% (45 cases); Young's modulus 18% low and 21% (29 cases); index 1% high and 3% (34 cases); dielectric constant κ 3% low and 37% (76 cases); Tauc gap 13% low and 23% (31 cases, and 1 with no value). Over amorphous materials of all sorts, they were 1% high and 2% for 50 bond lengths, and 1% high and 13% for 53 coordination numbers. No formation energy or thermal conductivity was compared.", "properties": {"density": {"bar": "met", "least_change_taken_as_resolved": "12%"}, "Young's modulus": {"bar": "missed, with an error in a change of 21% (23% among films), against a bar of 11% and 64% for predicting no change", "least_change_taken_as_resolved": "26%"}, "refractive index": {"bar": "missed, with an error in a change of 4.1% among films, against a bar of 3.5% and 19% for predicting no change", "least_change_taken_as_resolved": "7%"}, "dielectric constant κ": {"bar": "missed, with an error in a change of 37% (45% among films), against a bar of 15% and 90% for predicting no change", "least_change_taken_as_resolved": "57%"}, "Tauc gap": {"bar": "missed, with an error in a change of 23%, against a bar of 9% and 39% for predicting no change", "least_change_taken_as_resolved": "26%"}, "mean bond length": {"bar": "missed, with an error in a change of 2.7% among films, against a bar of 2% and 22% for predicting no change", "least_change_taken_as_resolved": "4%"}, "mean coordination number": {"bar": "missed, with an error in a change of 13% (15% among films), against a bar of 10% and 69% for predicting no change", "least_change_taken_as_resolved": "17%"}}}, "atoms_in_the_cell": {"Al": 14, "Hf": 17, "O": 65, "Zr": 5}, "density_g_per_cm3": 7.221, "youngs_modulus_gpa": 152.835, "mean_coordination": 5.917, "mean_bond_length_angstrom": 2.027, "formation_energy_ev_per_atom": -3.553, "static_dielectric_constant": 17.404, "refractive_index": 2.014, "tauc_gap_ev": 5.573, "bulk_modulus_gpa": 152.615, "shear_modulus_gpa": 57.323, "electronic_dielectric_constant": 3.953, "hse06_gap_between_levels_at_gamma_ev": 5.474, "failures": [], "structure_from_the_learned_potential": {"cubic_cell_side_angstrom": 10.416, "positions_angstrom": {"Al": [[4.899, 8.674, 0.485], [10.337, 1.872, 5.284], [5.075, 1.166, 0.421], [7.759, 9.513, 1.337], [7.752, 0.95, 9.801], [1.161, 4.764, 1.467], [9.395, 4.506, 6.777], [2.712, 10.344, 1.895], [2.955, 2.704, 1.26], [2.1, 0.69, 9.329], [5.914, 4.053, 1.44], [7.245, 8.153, 9.195], [10.21, 6.505, 9.685], [5.159, 9.236, 4.58]], "Hf": [[1.797, 8.125, 8.842], [0.516, 8.077, 2.15], [7.295, 5.206, 9.164], [5.441, 3.989, 5.082], [7.078, 6.926, 2.887], [3.701, 5.661, 9.804], [4.728, 2.352, 8.011], [1.927, 3.696, 7.326], [3.566, 6.784, 6.387], [7.477, 1.64, 6.5], [3.782, 6.5, 2.796], [6.556, 1.562, 3.009], [2.998, 1.733, 4.765], [10.334, 1.226, 1.96], [1.638, 9.086, 4.872], [10.158, 3.192, 9.732], [8.812, 9.441, 4.221]], "O": [[9.763, 5.169, 5.213], [3.419, 1.721, 10.236], [4.902, 2.214, 4.092], [5.168, 5.647, 6.305], [1.235, 2.265, 8.7], [2.494, 8.648, 6.817], [7.78, 8.448, 7.481], [1.369, 0.242, 0.788], [1.308, 0.67, 5.311], [4.369, 10.156, 1.351], [3.69, 7.198, 8.373], [10.271, 5.0, 0.271], [8.265, 3.482, 9.211], [3.148, 9.497, 9.525], [1.736, 6.336, 2.255], [0.241, 9.912, 3.239], [1.997, 5.55, 6.454], [7.272, 2.695, 4.599], [3.606, 4.893, 4.072], [4.932, 2.557, 1.583], [8.016, 5.424, 7.256], [7.351, 3.264, 2.12], [5.662, 9.145, 9.342], [8.385, 0.82, 8.119], [0.332, 7.441, 4.082], [8.387, 6.72, 9.834], [9.243, 2.818, 6.402], [8.213, 9.528, 10.014], [10.351, 7.551, 8.177], [6.227, 3.256, 6.931], [4.013, 7.177, 0.762], [6.044, 1.681, 9.408], [5.57, 5.516, 2.338], [1.351, 3.08, 5.468], [8.906, 0.586, 5.504], [8.432, 5.648, 2.338], [5.17, 8.339, 6.168], [2.585, 1.577, 2.705], [5.654, 4.658, 10.225], [0.352, 4.506, 3.022], [0.822, 10.016, 8.589], [3.309, 0.899, 7.817], [3.637, 10.165, 4.74], [6.986, 5.331, 4.571], [6.695, 0.607, 1.027], [6.563, 10.212, 4.141], [7.673, 7.822, 4.693], [0.494, 7.894, 0.205], [1.047, 2.898, 1.057], [5.696, 0.646, 6.956], [5.15, 7.806, 3.53], [0.152, 4.502, 8.068], [3.746, 3.016, 6.216], [9.239, 1.587, 0.285], [3.584, 4.036, 8.521], [9.881, 2.294, 3.606], [6.218, 6.766, 8.474], [2.787, 7.269, 4.6], [6.492, 8.216, 1.233], [8.447, 0.376, 2.567], [10.21, 8.99, 5.819], [8.752, 8.325, 2.33], [2.993, 4.489, 1.066], [1.788, 6.114, 9.522], [2.368, 8.838, 2.699]], "Zr": [[1.209, 5.625, 4.438], [4.424, 9.578, 7.746], [6.891, 6.854, 6.365], [9.568, 9.466, 7.635], [8.717, 4.185, 3.605]]}}, "structure_relaxed_by_dft": {"cubic_cell_side_angstrom": 10.412, "positions_angstrom": {"Al": [[4.889, 8.678, 0.476], [10.328, 1.871, 5.286], [5.08, 1.171, 0.419], [7.766, 9.51, 1.329], [7.756, 0.965, 9.789], [1.163, 4.761, 1.472], [9.375, 4.504, 6.775], [2.715, 10.337, 1.893], [2.96, 2.709, 1.263], [2.098, 0.693, 9.336], [5.904, 4.051, 1.447], [7.242, 8.135, 9.197], [10.223, 6.482, 9.655], [5.159, 9.237, 4.584]], "Hf": [[1.796, 8.122, 8.842], [0.524, 8.066, 2.142], [7.289, 5.189, 9.157], [5.437, 3.995, 5.082], [7.066, 6.924, 2.883], [3.723, 5.666, 9.786], [4.723, 2.353, 8.007], [1.923, 3.71, 7.328], [3.562, 6.787, 6.382], [7.461, 1.624, 6.472], [3.766, 6.511, 2.792], [6.556, 1.556, 3.008], [2.998, 1.743, 4.769], [10.334, 1.221, 1.971], [1.641, 9.089, 4.873], [10.154, 3.19, 9.736], [8.834, 9.416, 4.224]], "O": [[9.757, 5.171, 5.22], [3.423, 1.724, 10.236], [4.903, 2.213, 4.099], [5.16, 5.641, 6.308], [1.241, 2.274, 8.711], [2.501, 8.649, 6.809], [7.778, 8.423, 7.478], [1.377, 0.244, 0.781], [1.307, 0.68, 5.304], [4.378, 10.161, 1.353], [3.69, 7.21, 8.37], [10.278, 5.0, 0.273], [8.255, 3.462, 9.212], [3.152, 9.491, 9.532], [1.732, 6.332, 2.257], [0.261, 9.909, 3.224], [1.993, 5.553, 6.462], [7.273, 2.699, 4.592], [3.588, 4.89, 4.08], [4.926, 2.554, 1.591], [7.987, 5.403, 7.247], [7.342, 3.265, 2.123], [5.665, 9.14, 9.336], [8.376, 0.817, 8.104], [0.313, 7.45, 4.072], [8.396, 6.706, 9.81], [9.235, 2.815, 6.401], [8.213, 9.522, 9.997], [10.35, 7.553, 8.161], [6.229, 3.249, 6.928], [4.012, 7.177, 0.763], [6.044, 1.68, 9.398], [5.556, 5.511, 2.345], [1.35, 3.089, 5.464], [8.912, 0.584, 5.491], [8.414, 5.638, 2.328], [5.167, 8.33, 6.158], [2.582, 1.571, 2.704], [5.641, 4.643, 10.224], [0.345, 4.508, 3.022], [0.827, 10.018, 8.584], [3.302, 0.896, 7.821], [3.635, 10.164, 4.741], [6.982, 5.336, 4.572], [6.704, 0.615, 1.025], [6.566, 10.224, 4.171], [7.666, 7.818, 4.686], [0.5, 7.876, 0.194], [1.053, 2.897, 1.066], [5.682, 0.642, 6.951], [5.144, 7.815, 3.523], [0.133, 4.51, 8.071], [3.741, 3.016, 6.221], [9.245, 1.577, 0.286], [3.579, 4.037, 8.516], [9.877, 2.294, 3.607], [6.193, 6.749, 8.491], [2.772, 7.262, 4.596], [6.487, 8.217, 1.231], [8.448, 0.366, 2.572], [10.219, 8.995, 5.817], [8.753, 8.322, 2.324], [2.992, 4.497, 1.065], [1.795, 6.101, 9.491], [2.382, 8.821, 2.687]], "Zr": [[1.207, 5.621, 4.447], [4.415, 9.57, 7.743], [6.884, 6.852, 6.357], [9.559, 9.466, 7.639], [8.712, 4.185, 3.609]]}}, "run_times": ["melt and quench on the learned potential PET-MAD-S 1.6 (with VASP's single points, to correct its pressure), 6 runs (98 to 101 atoms): 3,508 to 4,659 s each on 4 vCPUs (Intel Xeon).", "r²SCAN+rVV10 relaxation in VASP, 6 runs (98 to 101 atoms): 358 to 732 s each on 16 vCPUs (AMD EPYC).", "r²SCAN response to a field in VASP, 4 runs (98 to 101 atoms): 761 to 1,498 s each on 16 vCPUs (AMD EPYC, Intel Xeon).", "r²SCAN+rVV10 force constants in VASP, 4 runs (98 to 101 atoms): 578 to 878 s each on 16 vCPUs (AMD EPYC, Intel Xeon).", "r²SCAN+rVV10 elastic constants in VASP, 6 runs (98 to 101 atoms): 731 to 1,139 s each on 16 vCPUs (AMD EPYC, Intel Xeon).", "HSE06 levels in VASP, 4 runs (98 to 101 atoms): 125 to 200 s each on 16 vCPUs (AMD EPYC, Intel Xeon).", "r²SCAN optical spectrum in VASP, 4 runs (98 to 101 atoms): 438 to 824 s each on 16 vCPUs (AMD EPYC, Intel Xeon)."]}